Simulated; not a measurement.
{"formula": "RbAgZrTe2S", "space_group": "P2_1/m", "property": "refractive index and optical absorption", "method": {"name": "r²SCAN+rVV10 by independent particles, moved to HSE06's gap, without excitons, local fields, phonons or spin–orbit coupling", "program": "dft", "known_error": "In our tests on 54 crystals with direct gaps over 1.2 eV, it missed the refractive index measured below the gap by 3% on average, while Abbe numbers were about a quarter too high, and absorption near the edge was often only half the measured."}, "notes": ["The onsets share the error of HSE06's gap. In our tests on nine compounds of Cu with an early transition metal, HSE06 was usually too wide, by 0.3 eV on average, and in two such oxides of Ag it was within 0.25.", "The remaining notes are on the crystal's structure and ground state.", "r²SCAN+rVV10 puts Cu's and Ag's filled d levels too high, so such a compound's gap is typically 0.6 to 1.1 eV too narrow, and can close."], "caution": "Some of these results are doubtful; see the notes after them.", "values": {"refractive_index_at_long_wavelengths": 2.96, "electronic_permittivity": 8.78, "refractive_index_at_589_nm": 3.51, "refractive_index_at_589_nm_by_polarisation": {"at 28° from a": 3.16, "at 50° from c": 3.5, "along b": 3.86}, "birefringence_at_long_wavelengths": 0.434, "birefringence_at_589_nm": 0.702, "abbe_number": null, "onset_of_direct_absorption_at_1_per_μm_eV": 0.88, "onset_above_band_gap_eV": 0.32, "onset_of_direct_absorption_at_10_per_μm_eV": 1.92, "direct_absorption_at_589_nm_per_μm": 13, "efficiency_of_an_ideal_solar_cell_0.5_μm_thick_by_direct_absorption_percent": 11.8}, "structure": {"cell": {"a": 8.819, "b": 4.076, "c": 10.367, "beta": 111.98}, "sites": [["Rb", "2e", 0.2304, 0.25, 0.2325], ["Ag", "2e", 0.426, 0.25, 0.8959], ["Zr", "2e", 0.8291, 0.25, 0.3552], ["Te", "2e", 0.4013, 0.25, 0.6234], ["Te", "2e", 0.774, 0.25, 0.0634], ["S", "2e", 0.977, 0.25, 0.6244]], "relaxed_in": "r²SCAN+rVV10", "starting_structure": "a calculated one from the Open Quantum Materials Database"}, "ground_state": {"method": "r²SCAN+rVV10", "program": "dft", "energy_above_hull_meV_per_atom": 0, "magnetic_order": "none"}, "notes_on_the_results": {"notes": ["Every transition is moved up by 0.35 eV, which makes the least direct gap 0.68 eV, as in HSE06. The band gap in HSE06 is 0.56 eV, and without phonons nothing is absorbed between the two.", "The transition across r²SCAN+rVV10's least direct gap, at Γ, is forbidden or nearly so: its Kane energy 2|p|²/m is under 0.01 eV. The first transition at that point whose mean Kane energy is 1 eV or more lies 1.12 eV higher.", "Some polarisation reaches 1 per μm at 0.81 eV, and at 1.82 eV all of them do, a spread of 1.01 eV. The first polarisation lies along b and the last at 11° from a, 90° apart. In between, the strongest absorption falls back to 0.83 per μm, at 1.32 eV.", "Up to 8 eV, the mean ε₂, smoothed by 0.1 eV, has peaks of 0.60 at 1.0 eV, 9.9 at 2.7 eV and 9.4 at 4.9 eV.", "Light of 589 nm lies above the direct gap, so the index there is the real part of a complex one, which we haven't tested and which can change fast with the wavelength. The mean index rises by 0.0265 from 656 to 486 nm, for an Abbe number of 94.6, which doesn't count, since the crystal absorbs at or near those wavelengths.", "Sunlight (AM1.5G) offers 64.3 mA/cm² above the band gap of 0.56 eV, of which a film 500 nm thick on a mirror, with no reflection at its front, absorbs 44.8 by direct transitions. With only the radiative loss of a perfect absorber with that gap, a film's efficiency would be 11.8%. That is as uncertain as the absorption near the edge.", "The shift exceeds the gap that it corrects, so the strength of the absorption near the edge is uncertain. If p, d or f levels of Te form a band edge, spin–orbit coupling mixes them, which can brighten a weak or forbidden transition, though not one that parity forbids, and can shrink the spread between polarisations."]}, "run_times": {"this_property": ["HSE06 single point with band energies, 2 runs (12 atoms, 48 k-points): 40 s (bands at 3 k-points) and 46 s (bands at 5 k-points) on 16 vCPUs (Intel Xeon).", "HSE06 single point (12 atoms, 48 k-points): 33 s on 16 vCPUs (Intel Xeon).", "r²SCAN+rVV10 single point with independent-particle optics (12 atoms, 120 k-points, 60-point k-mesh for the optics, 150 bands, k·p interpolation between the k-points): 40 s on 16 vCPUs (Intel Xeon).", "r²SCAN+rVV10 single point with independent-particle optics (12 atoms, 120 k-points, 1 k-point for the optics, 26 empty bands): 22 s on 16 vCPUs (Intel Xeon).", "Together these used 48 vCPU-minutes."]}}